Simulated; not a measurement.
{"series": "Loss of Me from SnMeₙ(OMe)₄₋ₙ as a radical, in the gas", "what_changes": "the number of Me ligands, n", "about": "These values are gathered from the members' own records, and the series may have further members that aren't given here. A pair of members is compared in the methods that have both. The methods disagree on it if two put it in opposite orders, each by more than any stated margin, and it's otherwise too close to tell if one is within that margin. Signs are counted likewise. A percentage is null where the mean size is within the margin. Agreement between methods doesn't show that they're right.", "quantities": [{"quantity": "the reaction's enthalpy at 298 K, in kJ/mol", "methods_and_checks": ["Single points, in Gaussian bases, on PBE0-D3(BJ) structures, with shared vibrational and spin–orbit terms. CCSD(T) is in a triple-zeta basis, with MP2's correction to quadruple zeta. A member may never have been made. The check that follows covers only the members that are marked as within it. On 36 measured main-group bond enthalpies (nearly all to H, halogens or alkyls, and none of them to Ga or In), ωB97M-V is off by a mean of 10 kJ/mol (3.1%), and passes the marks that were set beforehand."], "members": [{"member": "SnMe(OMe)3", "note": "It's within the check.", "ωB97M-V": 287.1, "PBE0-D3(BJ)": 272.0, "r²SCAN-D4": 245.8, "ωB97M(2)": 290.7, "CCSD(T)": 290.9}, {"member": "SnMe2(OMe)2", "note": "It's within the check.", "ωB97M-V": 286.8, "PBE0-D3(BJ)": 274.0, "r²SCAN-D4": 251.5, "ωB97M(2)": 290.9, "CCSD(T)": 289.0}, {"member": "SnMe3(OMe)", "note": "It's within the check.", "ωB97M-V": 288.8, "PBE0-D3(BJ)": 278.3, "r²SCAN-D4": 257.3, "ωB97M(2)": 293.1, "CCSD(T)": 289.9}, {"member": "SnMe4", "note": "It's within the check.", "ωB97M-V": 294.4, "PBE0-D3(BJ)": 284.9, "r²SCAN-D4": 266.1, "ωB97M(2)": 298.9, "CCSD(T)": 294.6}], "agreement": {"margin": 4.0, "all methods": {"on_each_member's_sign": {"agree": 4, "disagree": 0}, "on_each_pair's_order": {"agree": 2, "disagree": 0, "too_close_to_tell": 4}}, "PBE0-D3(BJ) against ωB97M-V": {"on_each_member's_sign": {"agree": 4, "disagree": 0}, "on_each_pair's_order": {"agree": 3, "disagree": 0, "too_close_to_tell": 3}, "mean_difference": -12.0, "mean_absolute_difference_as_percent_of_the_mean_size": 4.1, "mean_absolute_difference_in_changes_between_members_as_percent_of_their_mean_size": 78.0}, "r²SCAN-D4 against ωB97M-V": {"on_each_member's_sign": {"agree": 4, "disagree": 0}, "on_each_pair's_order": {"agree": 3, "disagree": 0, "too_close_to_tell": 3}, "mean_difference": -34.1, "mean_absolute_difference_as_percent_of_the_mean_size": 11.8, "mean_absolute_difference_in_changes_between_members_as_percent_of_their_mean_size": 174.7}, "ωB97M(2) against ωB97M-V": {"on_each_member's_sign": {"agree": 4, "disagree": 0}, "on_each_pair's_order": {"agree": 3, "disagree": 0, "too_close_to_tell": 3}, "mean_difference": 4.12, "mean_absolute_difference_as_percent_of_the_mean_size": 1.4, "mean_absolute_difference_in_changes_between_members_as_percent_of_their_mean_size": 11.8}, "CCSD(T) against ωB97M-V": {"on_each_member's_sign": {"agree": 4, "disagree": 0}, "on_each_pair's_order": {"agree": 2, "disagree": 0, "too_close_to_tell": 4}, "mean_difference": 1.82, "mean_absolute_difference_as_percent_of_the_mean_size": 0.6, "mean_absolute_difference_in_changes_between_members_as_percent_of_their_mean_size": 48.6}}}, {"quantity": "the length of the bond that breaks, in Å", "methods_and_checks": ["Relaxed in PBE0-D3(BJ), in the DFT code. On 33 measured gas-phase bond lengths, PBE0-D3(BJ) is off by a mean of 0.009 Å (0.5%), and passes the marks that were set beforehand."], "members": [{"member": "SnMe(OMe)3", "PBE0-D3(BJ)": 2.107}, {"member": "SnMe2(OMe)2", "PBE0-D3(BJ)": 2.125}, {"member": "SnMe3(OMe)", "PBE0-D3(BJ)": 2.142}, {"member": "SnMe4", "PBE0-D3(BJ)": 2.149}]}]}